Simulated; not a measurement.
{"formula": "Na3LiZnTeO6", "space_group": "C2", "property": "phonon spectrum", "method": {"name": "harmonic phonons by finite displacements in r²SCAN", "program": "The DFT code for the forces and phonopy 4.13 for the interpolation, with our own scripts for the force constants and sums", "known_error": "In our tests of r²SCAN on insulators without moments, the highest optical frequency at Γ, without any longitudinal shift, was typically 1.3% from the measured one (91 crystals) and the entropy at 298 K 1.2% (62), with nine in ten within about 6 and 4%, but one soft polar mode was 30% too low."}, "notes": ["The force constants are from frozen waves at 6 distinct wavevectors, on a superlattice that is at least 10 Å across.", "The LO–TO splitting is from Born charges and ε∞ found by perturbation theory with r²SCAN.", "The optical frequencies at Γ are without the shift of the longitudinal modes.", "The sums over the modes are given whether or not the crystal survives to each temperature, and leave out anharmonicity and thermal expansion.", "An instability between the calculated wavevectors could be missed, as could a weak one to a uniform strain.", "The Debye temperature is that of a Debye spectrum with the same mean frequency, and can lie far from the usual one, which rests on the sound waves.", "The dispersion's lines are in the reciprocal axes of the conventional cell, and run from Γ up to the wave that doubles the primitive cell. A point with * is interpolated, which is least sure for the lowest branches, and can make a real mode imaginary. At ζ = 0 the longitudinal modes have their shift for that direction.", "Wavevectors q are in the reciprocal axes of the conventional cell. After ≡ comes the shortest equivalent one.", "The values leave out spin–orbit coupling.", "The remaining notes are on the crystal's structure and ground state.", "The gap in r²SCAN is typically 20 to 30% too narrow, by our tests."], "values": {"has_imaginary_modes": false, "highest_frequency_cm-1": 692, "optical_frequencies_at_gamma_cm-1": [114, 139, 169, 178, 200, 211, 216, 233, 235, 250, 256, 265, 274, 290, 298, 314, 318, 331, 339, 355, 394, 409, 410, 446, 461, 464, 506, 553, 556, 598, 600, 608, 655], "highest_longitudinal_frequency_at_gamma_cm-1": 692, "frequencies_at_zone_boundary_cm-1": {"q = (0, 0, 1/2)": [76, 81, 103, 131, 139, 147, 180, 199, 209, 223, 225, 236, 248, 258, 268, 285, 300, 304, 310, 323, 325, 333, 343, 402, 406, 409, 461, 463, 481, 519, 555, 556, 599, 602, 659, 689], "q = (1, 0, 0) ≡ (0, 1, 0)": [87, 104, 112, 137, 145, 164, 178, 182, 187, 209, 228, 240, 243, 244, 253, 265, 280, 297, 320, 328, 331, 366, 367, 371, 424, 439, 450, 469, 475, 529, 571, 578, 582, 612, 660, 668], "q = (1/2, 1/2, 0)": [93, 111, 115, 140, 149, 164, 174, 187, 199, 209, 214, 227, 252, 254, 264, 279, 294, 306, 311, 322, 325, 358, 360, 373, 426, 440, 452, 465, 472, 525, 572, 585, 597, 603, 657, 664], "q = (1/2, 1/2, 1/2)": [103, 120, 122, 135, 156, 167, 173, 180, 188, 202, 207, 233, 245, 250, 258, 265, 286, 296, 310, 316, 327, 364, 373, 381, 430, 443, 445, 464, 478, 526, 558, 583, 610, 616, 640, 663], "q = (1, 0, 1/2) ≡ (0, 1, 1/2)": [113, 117, 124, 142, 159, 163, 167, 181, 196, 212, 218, 230, 242, 252, 252, 278, 294, 306, 306, 312, 327, 357, 360, 382, 429, 441, 446, 464, 479, 526, 574, 585, 616, 616, 624, 661]}, "dispersion_cm-1": {"(ζ, 0, 0)": {"ζ = 0": [0, 0, 0, 118, 139, 169, 179, 208, 216, 221, 233, 237, 250, 257, 265, 276, 296, 298, 318, 327, 339, 349, 361, 394, 410, 442, 454, 464, 506, 511, 553, 556, 600, 607, 655, 687], "ζ = 1/2*": [97, 108, 117, 142, 150, 156, 171, 180, 201, 212, 225, 232, 240, 257, 263, 279, 295, 304, 311, 324, 327, 356, 364, 375, 424, 431, 448, 470, 473, 527, 569, 587, 591, 611, 653, 668], "ζ = 1": [87, 104, 112, 137, 145, 164, 178, 182, 187, 209, 228, 240, 243, 244, 253, 265, 280, 297, 320, 328, 331, 366, 367, 371, 424, 439, 450, 469, 475, 529, 571, 578, 582, 612, 660, 668]}, "(0, ζ, 0)": {"ζ = 0": [0, 0, 0, 114, 139, 169, 178, 200, 211, 222, 235, 238, 256, 261, 269, 274, 290, 298, 314, 331, 339, 355, 358, 395, 409, 446, 452, 461, 506, 520, 553, 557, 598, 608, 655, 686], "ζ = 1/2*": [50, 60, 106, 113, 140, 166, 182, 192, 197, 212, 230, 234, 255, 259, 260, 265, 287, 298, 316, 332, 340, 358, 362, 382, 420, 435, 459, 462, 488, 527, 558, 569, 593, 609, 656, 679], "ζ = 1": [87, 104, 112, 137, 145, 164, 178, 182, 187, 209, 228, 240, 243, 244, 253, 265, 280, 297, 320, 328, 331, 366, 367, 371, 424, 439, 450, 469, 475, 529, 571, 578, 582, 612, 660, 668]}, "(0, 0, ζ)": {"ζ = 0": [0, 0, 0, 119, 140, 169, 183, 205, 212, 216, 233, 236, 250, 257, 265, 274, 296, 303, 316, 318, 339, 339, 375, 394, 409, 410, 461, 464, 484, 506, 553, 556, 600, 601, 655, 692], "ζ = 1/4*": [48, 51, 94, 115, 139, 156, 185, 200, 207, 216, 230, 234, 250, 254, 273, 286, 293, 303, 311, 320, 334, 344, 350, 400, 408, 409, 461, 463, 482, 513, 554, 556, 599, 602, 657, 691], "ζ = 1/2": [76, 81, 103, 131, 139, 147, 180, 199, 209, 223, 225, 236, 248, 258, 268, 285, 300, 304, 310, 323, 325, 333, 343, 402, 406, 409, 461, 463, 481, 519, 555, 556, 599, 602, 659, 689]}}, "density_of_states": {"bin_width_cm-1": 40, "percent_of_modes": [0, 1, 6, 8, 9, 9, 10, 10, 7, 6, 6, 8, 1, 3, 7, 4, 5, 0]}, "mean_frequency_cm-1": 336, "mean_frequency_by_element_cm-1": {"Na": 225, "Li": 328, "Zn": 174, "Te": 255, "O": 434}, "debye_temperature_of_the_mean_frequency_K": 645, "widest_gap_cm-1": 21, "branch_groups": [{"branches": 30, "range_cm-1": [0, 531], "kinetic_energy_percent": {"O": 42, "Na": 30}}, {"branches": 6, "range_cm-1": [552, 692], "kinetic_energy_percent": {"O": 91}}], "zero_point_energy_meV_per_atom": 62.5, "vibrational_free_energy_meV_per_atom": {"50 K": 62, "100 K": 61, "200 K": 53, "298 K": 37, "600 K": -50, "1000 K": -220}, "vibrational_entropy_J_per_K_mol_atoms": {"50 K": 0.8, "100 K": 4.0, "200 K": 12.2, "298 K": 19.3, "600 K": 34.6, "1000 K": 46.8}, "isochoric_heat_capacity_J_per_K_mol_atoms": {"50 K": 2.2, "100 K": 7.7, "200 K": 15.8, "298 K": 19.7, "600 K": 23.4, "1000 K": 24.4}, "isochoric_specific_heat_at_298_K_J_per_g_K": 0.648, "mean_on_site_force_constant_N_per_m": {"Na": 76, "Li": 47, "Zn": 138, "Te": 735, "O": 199}, "rms_displacement_along_one_axis_at_298_K_Å": {"Na": 0.101, "Li": 0.12, "Zn": 0.079, "Te": 0.059, "O": 0.079}, "rms_displacement_along_one_axis_at_0_K_Å": {"Na": 0.061, "Li": 0.089, "Zn": 0.042, "Te": 0.029, "O": 0.055}, "rms_displacement_by_axis_at_298_K_Å": {"Na": {"a": 0.11, "b": 0.097, "c": 0.102}, "Li": {"a": 0.118, "b": 0.115, "c": 0.125}, "Zn": {"a": 0.074, "b": 0.073, "c": 0.087}, "Te": {"a": 0.058, "b": 0.057, "c": 0.062}, "O": {"a": 0.079, "b": 0.078, "c": 0.079}}}, "structure": {"cell": {"a": 5.335, "b": 9.2, "c": 5.606, "beta": 108.7}, "sites": [["Na", "2a", 0, 0, 0], ["Na", "2a", 0, 0.3184, 0], ["Na", "2a", 0, 0.6713, 0], ["Li", "2b", 0, 0.1623, 0.5], ["Zn", "2b", 0, 0.8309, 0.5], ["Te", "2b", 0, 0.4961, 0.5], ["O", "4c", 0.2149, 0.6501, 0.706], ["O", "4c", 0.2253, 0.3463, 0.7072], ["O", "4c", 0.2331, 0.4929, 0.2955]], "relaxed_in": "r²SCAN", "starting_structure": "a calculated one from the Open Quantum Materials Database"}, "ground_state": {"method": "r²SCAN", "program": "dft", "energy_above_hull_meV_per_atom": 0, "magnetic_order": "none"}, "notes_on_the_results": {"notes": ["The zone's boundary is listed only where a wave doubles the cell. The softest mode there has 43% of its kinetic energy on Te, 29% on Zn and 24% on O, and moves the atoms mostly along b."]}, "run_times": {"this_property": ["r²SCAN single point, 43 runs (12 atoms, 192 k-points): 23 to 47 s each on 4 vCPUs (Intel Xeon), summing to 22 min.", "r²SCAN single point, 129 runs (24 atoms, 96 k-points): 8 to 37 s each on 16 vCPUs, summing to 37 min.", "r²SCAN DFPT permittivity and Born charges with their ground state (12 atoms, 84 k-points, further k-points of its own for the field's response): 11 s on 16 vCPUs (Intel Xeon).", "phonopy, phonon spectrum and thermal properties from given force constants (12 atoms): 4 s on 4 vCPUs (AMD EPYC).", "phonopy, phonon density of states from given force constants (12 atoms): 2 s on 4 vCPUs (AMD EPYC).", "phonopy, phonon dispersion from given force constants (12 atoms): 1 s on 4 vCPUs (AMD EPYC).", "Together these used 11 vCPU-hours."]}}